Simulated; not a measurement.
{"formula": "La2Ir7", "space_group": "R-3m", "property": "electric field gradients and quadrupole couplings", "method": {"name": "r²SCAN", "program": "dft", "known_error": "These runs use's own PAW data, which differ from the ground state's."}, "notes": ["The gradients are for atoms at rest. Vzz is the tensor's principal value of largest size. A coupling is the size of eQVzz/h, for the isotope's tabulated quadrupole moment Q (Stone, IAEA, INDC(NDS)-0833, 2021). A site's number counts its element's sites in the structure's order.", "Spin–orbit coupling is left out, which can move the gradients at and beside Ir. In our tests it moved some heavy elements' by next to nothing, and Bi's in Bi₂Se₃ by over half."], "caution": "Some of these results are doubtful; see the notes after them.", "values": {"sites": {"La1": {"Vzz_1e21_V_per_m2": 1.68, "asymmetry": 0.0, "isotope": "139La", "quadrupole_coupling_size_MHz": 8.37, "highest_NQR_line_MHz": 1.79}, "La2": {"Vzz_1e21_V_per_m2": 14.5, "asymmetry": 0.0, "isotope": "139La", "quadrupole_coupling_size_MHz": 72.2, "highest_NQR_line_MHz": 15.5}, "Ir1": {"Vzz_1e21_V_per_m2": -20.2, "asymmetry": 0.0, "Vzz_axis": "along c", "isotope": "191Ir", "quadrupole_coupling_size_MHz": 399, "highest_NQR_line_MHz": 200}, "Ir2": {"Vzz_1e21_V_per_m2": -15.4, "asymmetry": 0.0, "Vzz_axis": "along c", "isotope": "191Ir", "quadrupole_coupling_size_MHz": 303, "highest_NQR_line_MHz": 152}, "Ir3": {"Vzz_1e21_V_per_m2": -21.4, "asymmetry": 0.0, "Vzz_axis": "along c", "isotope": "191Ir", "quadrupole_coupling_size_MHz": 422, "highest_NQR_line_MHz": 211}, "Ir4": {"Vzz_1e21_V_per_m2": -15.6, "asymmetry": 0.88, "Vzz_axis": "at 49° to its shortest bond (to Ir)", "isotope": "191Ir", "quadrupole_coupling_size_MHz": 308, "highest_NQR_line_MHz": 173}, "Ir5": {"Vzz_1e21_V_per_m2": -17.9, "asymmetry": 0.38, "Vzz_axis": "at 36° to its shortest bond (to Ir)", "isotope": "191Ir", "quadrupole_coupling_size_MHz": 353, "highest_NQR_line_MHz": 181}}}, "structure": {"cell": {"a": 5.37, "c": 39.526}, "sites": [["La", "6c", 0, 0, 0.3526], ["La", "6c", 0, 0, 0.4497], ["Ir", "3a", 0, 0, 0], ["Ir", "6c", 0, 0, 0.112], ["Ir", "6c", 0, 0, 0.2221], ["Ir", "9d", 0.5, 0, 0.5], ["Ir", "18h", 0.1654, 0.8346, 0.9418]], "relaxed_in": "r²SCAN", "starting_structure": "a calculated one from the Materials Project"}, "ground_state": {"method": "r²SCAN", "program": "dft", "energy_above_hull_meV_per_atom": 20, "magnetic_order": "none"}, "notes_on_the_results": {"notes": ["By Löwdin's projections in the DFT code, Ir1's d orbitals hold 7.96 electrons, and dxy + dx²−y² − (dxz + dyz)/2 − dz² is +0.26, with z along the axis of Vzz; Ir3's d orbitals hold 7.95 electrons, and dxy + dx²−y² − (dxz + dyz)/2 − dz² is +0.31, with z along the axis of Vzz; Ir5's d orbitals hold 7.91 electrons, and dxy + dx²−y² − (dxz + dyz)/2 − dz² is +0.23, with z along the axis of Vzz. These counts move charge from anions to cations, so they compare only between sites with like neighbours, and to about 0.03 electron. A positive imbalance makes Vzz more positive, but uneven p orbitals, which aren't counted, often outweigh it.", "The gradient at Ir1, Ir2, Ir3, Ir4 and Ir5 is less sure than the known error says.", "At La1 and La2, a coarser mesh of k-points may change the gradient by up to a quarter, or by 0.04 × 10²¹ V/m² where it is small.", "Where the asymmetry is near 1, Vzz's sign and axis say little."]}, "run_times": {"this_property": ["r²SCAN single point with electric field gradients (18 atoms, 722 k-points): 3.0 min on 4 vCPUs (Intel Xeon).", "r²SCAN single point with electric field gradients on a coarser k-mesh as a check (18 atoms, 338 k-points): 2.2 min on 4 vCPUs (Intel Xeon).", "r²SCAN single point (18 atoms, 338 k-points): 19 s on 16 vCPUs (AMD EPYC).", "Together these used 26 vCPU-minutes."]}}